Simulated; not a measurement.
{"title": "A matched pair for the selective deposition of Ru: Ru(EtCp)(dmpd), with no inhibitor, on oxidised TiN and on SiO₂", "precursor": "Ru(EtCp)(dmpd) [(2,4-dimethylpentadienyl)(ethylcyclopentadienyl)ruthenium]", "co-reactant": "H₂ [hydrogen]", "series": ["Selective deposition: Ru(EtCp)(dmpd) [(2,4-dimethylpentadienyl)(ethylcyclopentadienyl)ruthenium], with no inhibitor, on two surfaces. The first is each member in turn, and the second is amorphous SiO₂ with 4.1 OH per nm²", "Selective deposition: each precursor, with no inhibitor, on two surfaces. The first is TiN(111), with a full layer of O in the places of the next N, and H on one O in three, and the second is amorphous SiO₂ with 4.1 OH per nm²"], "method": "Plane-wave PAW DFT, on periodic slabs. Learned potentials quenched any glass and proposed the poses and paths, and r²SCAN+rVV10 refined the lowest, so it gives the structures, bond lengths and charges. The other functionals' energies are single points on those structures, with hybrids only where the slab has a gap. A lower pose or path may exist, and only a few sorts of first reaction were searched.", "known_errors": "Such calculations failed our test of whether they predict a measured selectivity. A kinetic rule, which we fixed beforehand, turned their energies into a call of growth on one surface, on the other, or with no selectivity. It was right for 22 of 50 published cases (44%), where always saying “no selectivity” is right for 25. Of the 25 selective cases it got 6 and had 3 backwards, and it called 9 of the other 25 selective. Where all the functionals agreed it was right for 19 of 38. On 24 further cases it got 11, as does that same guess. This tests the slabs, the energies and that rule together, and says nothing of any one energy's accuracy. The simpler comparisons of rates that are given here weren't tested themselves, and neither they nor the methods' agreement should be read as a forecast of whether or where a film grows. Each surface is one small, ideal patch, which is taken to stay as it is. A rate is that of the most reactive site that was found, however scarce, so a face with few such sites can seem as reactive as one with many. Steps, grain boundaries, dirt, later reactions, the precursor's decomposition in the gas and the growth of nuclei are left out, so a ratio of first steps' rates isn't a film's selectivity. This method's transition states missed our check against measurements: r²SCAN+rVV10 put 18 of 19, mostly of small molecules on silicon and metals, lower against the gas than experiments do, and was off by 0.38 eV on average (76% of their mean size, or 3.7 decades in a rate at 250 °C), and rev-vdW-DF2 by 0.30 eV (59%). A second check judged r²SCAN+rVV10's mean errors by pass marks that we fixed beforehand. Its measurements are mostly of small molecules, and its desorptions mostly of weakly bound ones, near 200 K. The 55 free-energy barriers to desorption from metals were 22% off, mostly too high, which passes, but is no better than guessing one value for all (rev-vdW-DF2 was 30% off, mostly too low, and misses). Without Au and Ag r²SCAN+rVV10's error is 32%, which would miss. The 31 on bare oxides and graphite were 18% off, which passes (rev-vdW-DF2 was 29% off, and misses). The 20 prefactors of desorption were 1.5 decades off, mostly too high, which only just passes, but is no better than guessing one value for all. The 16 free-energy barriers to a first reaction on metals were 26% off, mostly too low, which misses (rev-vdW-DF2 was 26% off, mostly too low, and misses). The 14 free-energy barriers to a layer's decomposition on metals were 51% off, mostly too high, which misses, and is no better than guessing one value for all (rev-vdW-DF2 was 50% off, and misses). The worst was four times too high, in a perfect layer that left its fragments no free site, and 3 more layers gave no value. The 10 chances that a precursor reacts at a collision were 4.2 decades off, too high in 8, which misses, and is no better than guessing one value for all (rev-vdW-DF2 was 4.0 decades off, too high in 8, and misses). About half of those references are our estimates from the dose that saturates a face, whereas the calculation is for its best site. The 12 chances that H₂ or CH₄ reacts at a collision with a metal were 1.6 decades off, too high in 12, which passes (rev-vdW-DF2 was 1.0 decades off, too high in 10, and passes). The 43 full layers' densities were 27% off, which misses. On metals the outcome was right for 42 of 43 molecules that react on heating, and 18 of 27 that leave whole, which misses. Another 5 of its slowest cases hadn't ended. No rate was checked for a precursor of Mo, Ru or Hf, on a native oxide, or for any precursor on a layer. Our oxidised TiN ends in a closed, ordered layer, in which each O is bonded to three Ti, with no terminal OH or open Ti. In r²SCAN+rVV10 at 250 °C, eight inhibitors reacted 3 to 26 decades more slowly on it than on our amorphous TiO₂, so a real, disordered oxide on TiN may be far more reactive. The SiO₂ slab isn't in its lowest form. The values here count from the slab as it was prepared, unless they say otherwise.", "definitions": "Energies are electronic ones, in eV, with no zero-point term. A binding energy, a top and a reaction energy count from the surface and the molecule apart, and are negative where they lie lower. A reaction's top is its highest saddle, or what stands in for one, and its products may lie higher still. Its barrier is that top above the whole molecule's bound state, as it's given. No barrier was searched between that state and the gas or a path's start, so the desorption barrier is taken as the binding's size. A reaction's values are those of the site where its path was followed, and its product may lie lower at another. A table of the fastest reaction's rates takes each method's own fastest at each temperature. A star marks what is bound to the surface, and ·H a molecule or ligand that has taken up a hydrogen.", "rates": {"about": "Rates are by transition-state theory, from each named method's energies on r²SCAN+rVV10's structures, with a value for each temperature. The spread is the range of the methods' logarithms. rev-vdW-DF2 and optB88-vdW are close kin, so their agreement shows little. Gases are ideal, with their translation, rigid rotation, symmetry number and spin. Calculated vibrations are r²SCAN+rVV10's harmonic ones, of the whole molecule and of the surface's light atoms that it engages. A small imaginary one counts as real, and any under 50 cm⁻¹ is raised to that. Estimated vibrations come from a rule of ours, which turns a gas's rigid motions into soft vibrations and is fitted to calculated ones, so their prefactors are only typical ones. On 919 calculated states, most of them outside that fit, it misses the free energy's thermal part by 12% on average (about 13-fold in a rate at 280 °C), and by far more with bulky ligands, so it's shifted to match a like calculated state where there is one. Where H₂ meets a precursor's fragment, the estimate for a top or an added product is instead the median of the like calculated ones, which misses those by 7% on average. Every site is taken to cover 0.2 nm², to match the calculated one, to ignore its neighbours and to trap each molecule that strikes it while it's empty. Desorption follows from that by detailed balance. “At once” marks a constant over kT/h, about 10¹³ s⁻¹, where this theory fails and no spread is given. A reaction's rate is how fast an unreacted site is converted for good, if that were its only reaction. A product can fall back until its by-product leaves, or until a further step uses it up, which is assumed to take a second. Only the time that a site spends unreacted is counted, so a rate can exceed that step's. The rate includes the wait for a molecule, so it can't exceed the collisions, and methods that all reach that limit may still differ on the barrier. Tunnelling, other conformers and a weakly bound molecule's free gliding are left out, so the spread isn't the whole error. These are single steps on an ideal face, and not rates of growth.", "celsius": [150, 250, 350], "pressures_Pa": {"precursor": 10, "co-reactant": 100}}, "surfaces": {"oxidised TiN": {"is": "TiN(111), with a full layer of O in the places of the next N, and H on one O in three", "note": "The full, ordered layer is an idealised ending.", "work_function_eV": {"r²SCAN+rVV10": 3.53}}, "SiO₂": {"is": "amorphous SiO₂ with 4.1 OH per nm²", "note": "This is one patch of 1.5 nm² of one glass, whose sites differ from each other and from other patches'. It has strained small rings, and hollows about 5 Å deep.", "slab's_band_edges_from_the_vacuum_eV": {"r²SCAN+rVV10": {"highest_filled": -8.15, "lowest_empty": -1.93}, "HSE06-D3(BJ)": {"highest_filled": -9.09, "lowest_empty": -1.75}}}}, "co_reactant_on_the_clean_surface": {"oxidised TiN": {"cell": "0.93 nm², 112 atoms before the gas, 3×3 k-points and 540 eV", "whole_molecule": {"shortest_distances_Å": {"its H to the face's H": 2.23}, "bader_charge_of_the_bound_molecule_e": 0.0, "binding_energy_eV": {"r²SCAN+rVV10": -0.08, "rev-vdW-DF2": -0.08, "optB88-vdW": -0.1, "spread": "0.02 eV"}, "vibrations": "calculated", "desorption": {"log10_prefactor_per_second_at_250_C": 12.7, "log10_rate_constant_per_second": {"r²SCAN+rVV10": [12.8, 12.8, 12.8], "rev-vdW-DF2": [12.8, 12.8, 12.8], "optB88-vdW": [12.6, 12.6, 12.6], "spread": [0.2, 0.2, 0.2]}}}, "fastest_reaction_by_r²SCAN+rVV10_at_250_C": {"equation": "OH* + H₂ → H* + H₂O", "sort": "condensation of its H–H with the face's O–H group", "lengths_at_its_top_Å": {"H–H, parting": 1.14, "H–O, forming": 1.04, "Ti–H, forming": 1.76}, "barrier_eV": {"r²SCAN+rVV10": 2.64, "rev-vdW-DF2": 2.62, "optB88-vdW": 2.71, "spread": "0.09 eV (3%)"}, "top_eV": {"r²SCAN+rVV10": 2.56, "rev-vdW-DF2": 2.54, "optB88-vdW": 2.6, "spread": "0.06 eV (2%)"}, "reaction_energy_with_the_by_product_in_the_gas_eV": {"r²SCAN+rVV10": 1.66, "rev-vdW-DF2": 1.53, "optB88-vdW": 1.62, "spread": "0.13 eV (8%)"}, "desorption_barrier_of_the_by_product_eV": {"r²SCAN+rVV10": 0.65, "rev-vdW-DF2": 0.59, "optB88-vdW": 0.62, "spread": "0.06 eV (9%)"}, "vibrations": "calculated", "log10_prefactor_per_second_at_250_C": 10.5}, "log10_rate_of_the_fastest_reaction_per_site_per_second": {"r²SCAN+rVV10": [-27.7, -21.6, -17.6], "rev-vdW-DF2": [-27.4, -21.4, -17.4], "optB88-vdW": [-28.1, -22.0, -17.9], "spread": [0.7, 0.6, 0.5]}, "other_reactions": [{"equation": "H₂ → H* + H*", "r²SCAN+rVV10": {"top_eV": 2.7, "reaction_energy_eV": 1.2}}]}}, "co_reactant_on_what_the_precursor_leaves_at_250_C": {"oxidised TiN": {"cell": "0.93 nm², 128 atoms before the gas, 3×3 k-points and 540 eV", "whole_molecule": {"shortest_distances_Å": {"its H to the face's O": 2.53}, "bader_charge_of_the_bound_molecule_e": 0.0, "binding_energy_eV": {"r²SCAN+rVV10": -0.11, "rev-vdW-DF2": -0.11, "optB88-vdW": -0.14, "spread": "0.03 eV (27%)"}, "vibrations": "calculated", "desorption": {"log10_prefactor_per_second_at_250_C": 13.0, "log10_rate_constant_per_second": {"r²SCAN+rVV10": [12.8, 12.8, 12.9], "rev-vdW-DF2": [12.7, 12.8, 12.8], "optB88-vdW": [12.4, 12.5, 12.6], "spread": [0.4, 0.3, 0.3]}}}, "fastest_reaction_by_r²SCAN+rVV10_at_250_C": {"equation": "Ru(EtCp)* + H₂ → RuH* + EtCpH", "doubts": ["Some of these results are doubtful; see the notes after them."], "sort": "transfer of its hydrogen to the fragment's EtCp", "lengths_at_its_top_Å": {"H–H, parting": 2.6, "H–C, forming": 1.12, "Ru–H, forming": 1.55}, "barrier_eV": {"r²SCAN+rVV10": 1.38, "rev-vdW-DF2": 1.38, "optB88-vdW": 1.35, "spread": "0.03 eV (2%)"}, "top_eV": {"r²SCAN+rVV10": 1.27, "rev-vdW-DF2": 1.26, "optB88-vdW": 1.21, "spread": "0.06 eV (5%)"}, "reaction_energy_with_the_by_product_in_the_gas_eV": {"r²SCAN+rVV10": 3.37, "rev-vdW-DF2": 3.33, "optB88-vdW": 3.32, "spread": "0.05 eV (1%)"}, "the_same_with_the_product_settled_to_a_lower_form_which_the_rates_do_not_use_eV": {"r²SCAN+rVV10": 2.8, "rev-vdW-DF2": 2.73, "optB88-vdW": 2.79, "spread": "0.07 eV (2%)"}, "desorption_barrier_of_the_by_product_eV": {"r²SCAN+rVV10": 3.44, "rev-vdW-DF2": 3.39, "optB88-vdW": 3.38, "spread": "0.06 eV (2%)"}, "vibrations": "calculated", "log10_prefactor_per_second_at_250_C": 10.3, "notes_on_the_results": {"doubts": ["By r²SCAN+rVV10 at 250 °C its product mostly falls back, so its rate rests on the assumed further step, and would be higher if that is quicker."]}}, "log10_rate_of_the_fastest_reaction_per_site_per_second": {"r²SCAN+rVV10": [-13.2, -11.1, -11.0], "rev-vdW-DF2": [-13.1, -11.3, -11.1], "optB88-vdW": [-12.5, -11.2, -11.1], "spread": [0.7, 0.2, 0.1]}, "other_reactions": [{"equation": "Ru(EtCp)* + H₂ → RuH(EtCp)* + H*, with that H on an atom that held the fragment", "r²SCAN+rVV10": {"top_eV": 0.45, "reaction_energy_eV": 0.4}, "notes_on_the_results": {"doubts": ["At 250 °C its product mostly falls back."]}}]}, "SiO₂": {"whole_molecule": {"shortest_distances_Å": {"its H to the face's Ru": 1.74}, "its_most_stretched_bond": "H–H, by 15%", "bader_charge_of_the_bound_molecule_e": -0.03, "binding_energy_eV": {"r²SCAN+rVV10": -0.43, "rev-vdW-DF2": -0.35, "optB88-vdW": -0.35, "HSE06-D3(BJ)": -0.4, "ωB97M-V": -0.42, "spread": "0.08 eV (19%)"}, "vibrations": "calculated", "desorption": {"log10_prefactor_per_second_at_250_C": 15.3, "log10_rate_constant_per_second": {"r²SCAN+rVV10": [11.4, 12.1, 12.6], "rev-vdW-DF2": [12.3, 12.9, "at once"], "optB88-vdW": [12.3, 12.9, "at once"], "HSE06-D3(BJ)": [11.7, 12.4, 12.8], "ωB97M-V": [11.4, 12.2, 12.7], "spread": [0.9, 0.8, null]}}}, "fastest_reaction_by_r²SCAN+rVV10_at_250_C": {"equation": "Ru(EtCp)* + H₂ → RuH* + EtCpH", "doubts": ["Some of these results are doubtful; see the notes after them."], "sort": "transfer of its hydrogen to the fragment's EtCp", "lengths_at_its_top_Å": {"H–H, parting": 2.65, "H–C, forming": 2.07, "Ru–H, forming": 1.59}, "barrier_eV": {"r²SCAN+rVV10": 1.5, "rev-vdW-DF2": 1.35, "optB88-vdW": 1.42, "HSE06-D3(BJ)": 1.62, "ωB97M-V": 1.79, "spread": "0.44 eV (29%)"}, "top_eV": {"r²SCAN+rVV10": 1.08, "rev-vdW-DF2": 1.01, "optB88-vdW": 1.07, "HSE06-D3(BJ)": 1.22, "ωB97M-V": 1.37, "spread": "0.36 eV (33%)"}, "reaction_energy_with_the_by_product_in_the_gas_eV": {"r²SCAN+rVV10": 3.79, "rev-vdW-DF2": 3.8, "optB88-vdW": 3.93, "HSE06-D3(BJ)": 3.65, "ωB97M-V": 3.51, "spread": "0.42 eV (11%)"}, "the_same_with_the_product_settled_to_a_lower_form_which_the_rates_do_not_use_eV": {"r²SCAN+rVV10": 2.72, "rev-vdW-DF2": 3.04, "optB88-vdW": 3.13, "HSE06-D3(BJ)": 2.62, "ωB97M-V": 2.64, "spread": "0.51 eV (19%)"}, "desorption_barrier_of_the_by_product_eV": {"r²SCAN+rVV10": 3.89, "rev-vdW-DF2": 3.82, "optB88-vdW": 3.94, "HSE06-D3(BJ)": 3.64, "ωB97M-V": 3.35, "spread": "0.59 eV (15%)"}, "vibrations": "calculated and estimated", "log10_prefactor_per_second_at_250_C": 12.9, "notes_on_the_results": {"doubts": ["By r²SCAN+rVV10 at 250 °C its product mostly falls back, so its rate rests on the assumed further step, and would be higher if that is quicker.", "Its saddle is very loose, or another motion's."]}}, "log10_rate_of_the_fastest_reaction_per_site_per_second": {"r²SCAN+rVV10": [-10.3, -10.3, -10.3], "rev-vdW-DF2": [-11.1, -11.0, -11.0], "optB88-vdW": [-11.2, -11.1, -11.1], "HSE06-D3(BJ)": [-11.8, -11.3, -11.2], "ωB97M-V": [-13.6, -12.8, -12.5], "spread": [3.3, 2.5, 2.2]}, "other_reactions": [{"equation": "Ru(EtCp)* + H₂ → RuH(EtCp)* + H*, with that H on an atom that held the fragment", "doubts": ["Some of these results are doubtful; see the notes after them."], "r²SCAN+rVV10": {"top_eV": 0.44, "reaction_energy_eV": 0.41}, "notes_on_the_results": {"doubts": ["At 250 °C its product mostly falls back.", "Its product is only a shoulder just past the saddle, and no settled form of it was found."]}}]}}, "comparison": {"about": "These are calculated steps on ideal slabs, and no forecast of whether or where a film grows, even where the methods agree. A rule that we built on such steps called 22 of 50 published cases of selective deposition rightly (44%), where always saying “no selectivity” gets 25. What follows comes from the same states as the rates above. The precursor's uptake is how often an empty site gains it for at least a second. Where the bound molecule stays that long, every collision is assumed to count, less any that a calculated saddle before that state turns back. Otherwise it's the collisions times the chance of its likeliest reaction that leaves its central atom there. It has a range where a product can fall back or carry that atom off, or where the whole molecule, if it ignored its neighbours, would fill most sites but leaves within a second, as the further step that uses that state up takes a second or no time. Where r²SCAN+rVV10 has a by-product leave within that second, its calculated exit is the further step, and gives no range.", "log10_of_the_precursor's_uptake_on_oxidised TiN_over_that_on_SiO₂": {"r²SCAN+rVV10": ["-14.6 to -6.8", -5.3, -5.1], "rev-vdW-DF2": ["-16.0 to -6.6", -5.6, -5.4], "optB88-vdW": ["-11.4 to 4.3", -5.5, -5.3], "spread": [11.1, 0.3, 0.3]}, "at_250_C": "By r²SCAN+rVV10, on oxidised TiN the precursor is taken up by reacting (O–H* + Ru(EtCp)(dmpd) → O–Ru(EtCp)* + Hdmpd), at about 10^-8 s⁻¹. On oxidised TiN part of that reaction's way has no calculated top, so the rate may be too high. On oxidised TiN that reaction may have an easier way than the one that is given, so the rate may be too low. On SiO₂ the precursor is taken up by reacting (O–H* + Ru(EtCp)(dmpd) → O–Ru(EtCp)* + Hdmpd), at very roughly 10^-3 s⁻¹. On SiO₂ the top is approximate, so the rate is rough. Its calculated uptake is at least tenfold faster on SiO₂ by all 3 methods."}, "run_times": {"about": "Measured hours of all the calculations that this pair draws on, most of which other records share. A card is a GPU.", "programs": ["dft", "dft", "PET-MAD-S 1.6.0", "dft-python", "simple-dftd3 1.7"], "r²SCAN+rVV10": {"core_hours": 3223.66, "card_hours": 0.22}, "rev-vdW-DF2": {"core_hours": 113.43}, "optB88-vdW": {"core_hours": 149.03}, "HSE06-D3(BJ)": {"core_hours": 38.29, "card_hours": 0.1}, "ωB97M-V": {"core_hours": 86.62, "card_hours": 0.32}, "searches, and other runs": {"core_hours": 480.98, "card_hours": 0.21}}}